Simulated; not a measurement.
{"formula": "Ba5Ge3", "space_group": "P4/ncc", "property": "orbital make-up of the electronic states", "method": {"name": "r²SCAN, with Löwdin's projections of the states", "program": "our DFT code", "known_error": "In our tests on 61 crystals, our DFT code and VASP agreed within 0.05 eV on a centre and 1 point on a share nine times in ten, but another choice of orbitals often changes a share by 10 to 60% of itself, and typically moves a centre by 0.1 eV, or by 0.3 for an early metal's d and 0.7 for a metal's p."}, "notes": ["Our DFT code projects the states on free atoms' orbitals, made orthogonal by Löwdin's method, and our own script averages over energy, so counts and shares are approximate.", "A shell's centre is the mean energy of the middle 80% of its filled states, over all its element's atoms, and its marks are the means around their 10% and 90% points. Its count includes its share of the bonds, so a formally empty shell has one too.", "Energies are from the Fermi level, and states are counted down to −17 eV. A shell may have gaps between its marks, so its centre is a mean and needn't be a level. Weight in a distant band can pull a mark far out, and the centre too.", "Densities of states are of both spins, and are converged to about 5%, except beside narrow peaks and in dips. Those at the Fermi level are averaged over about 0.1 eV, so beside a steep edge they take in its tail.", "The rest of the states lies in shells that aren't named, such as most elements' outer s, or in no orbital, as between the atoms. Most metals' empty p shells aren't projected on, so their neighbours' counts and shares take in part of that weight.", "The empty d shell of Ba is projected on for the shares, and not for the counts.", "The d shell of Ba is wide enough to take in part of the neighbours' states, so its weight at the Fermi level can be too high.", "These states are calculated without spin–orbit coupling, which would split Ba 5p."], "structure": {"origin_choice": 2, "cell": {"a": 8.597, "c": 16.545}, "sites": [["Ba", "4c", 0.25, 0.25, 0.2126], ["Ba", "16g", 0.0505, 0.5843, 0.1111], ["Ge", "4c", 0.25, 0.25, 0.0068], ["Ge", "8f", 0.1425, 0.8575, 0.25]], "relaxed_in": "r²SCAN", "starting_structure": "a measured one from the Crystallography Open Database"}, "values": {"filled_shells": {"Ba 5p": {"electrons_per_atom": 6.0, "centre_eV": -14.18, "lower_mark_eV": -14.6, "upper_mark_eV": -13.8}, "Ge 4s": {"electrons_per_atom": 1.7, "centre_eV": -7.43, "lower_mark_eV": -8.7, "upper_mark_eV": -6.3}, "Ge 4p": {"electrons_per_atom": 4.1, "centre_eV": -1.25, "lower_mark_eV": -3.5, "upper_mark_eV": -0.4}}, "states_at_the_fermi_level_per_eV_per_atom": 0.17, "mean_states_per_eV_per_atom_in_ranges_from_the_fermi_level": {"−1.5 to 0 eV": 0.87, "−0.3 to 0 eV": 0.23, "0 to 0.3 eV": 0.41, "0 to 1.5 eV": 0.77}, "shares_at_the_fermi_level_percent": {"Ba 5d": 46, "Ge 4p": 33, "Ge 4s": 3, "the rest": 19}, "states_at_the_fermi_level_per_eV_per_atom_of_its_element": {"Ba 5d": 0.13, "Ge 4s": 0.012, "Ge 4p": 0.15}}, "ground_state": {"method": "r²SCAN", "program": "our DFT code", "energy_above_hull_meV_per_atom": 14, "magnetic_order": "none"}, "notes_on_the_results": {"notes": ["Within 1.5 eV of the Fermi level the density of states, per eV and atom and averaged over about 0.1 eV, is highest (1.41) at −1.05 eV. It stays above half of that from −1.28 to −0.33 eV. Within 1.5 eV of the Fermi level it is lowest (0.15) at −0.05 eV."]}, "run_times": {"this_property": ["Our DFT code, r²SCAN single point with density of states, 2 runs (32 atoms, 48 k-points, 256-point k-mesh for the density of states): 3.4 to 3.8 min each on 16 vCPUs (AMD EPYC).", "Of these, the runs added for the analysis of the shells (methods run: r²SCAN) used 54 vCPU-minutes.", "Of these, the runs added for the analysis of the Fermi level (methods run: r²SCAN) used 60 vCPU-minutes.", "A calculation may also rest on runs that weren't added for it."]}}